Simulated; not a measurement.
{"formula": "LaAt3", "space_group": "Cmcm", "property": "refractive index and optical absorption", "method": {"name": "r²SCAN+rVV10 by independent particles, moved to HSE06's gap, without excitons, local fields, phonons or spin–orbit coupling", "program": "dft", "known_error": "In our tests on 54 crystals with direct gaps over 1.2 eV, it missed the refractive index measured below the gap by 3% on average, while Abbe numbers were about a quarter too high, and absorption near the edge was often only half the measured."}, "notes": ["Local fields would lower the index and the absorption most for light polarised perpendicular to its layers. In our tests on four layered semiconductors, that index less the one within the layers was 0.2 to 0.6 too high, so a large birefringence may be half the real one, and a small one many times too small or of the wrong sign. If p, d or f levels of At form a band edge, spin–orbit coupling mixes them, which can brighten a weak or forbidden transition, though not one that parity forbids, and can shrink the spread between polarisations. r²SCAN+rVV10 misplaces the f levels of La, so the transitions from or to them are unreliable.", "The onsets share the error of HSE06's gap. We have no test against measurement on compounds of Po or At, and in our tests on 56 of Tl, Pb or Bi, HSE06 without spin–orbit coupling missed the measured gap by 0.5 eV on average, and was usually too wide.", "Coordinates of k are in the reciprocal axes of the conventional cell.", "The remaining notes are on the crystal's structure and ground state.", "Nearly all the compounds of At from which the hull is built are copies of like elements' compounds, so a missing competing phase is likelier than usual.", "Spin–orbit coupling, left out unless a result names it, is strong in At. In our r²SCAN tests it raised four astatides' formation energies by 0.2 eV per At atom, lowered KAtF₄'s by as much, and narrowed the astatides' gaps by up to 0.9 eV.", "The gap in r²SCAN+rVV10 is typically 20 to 30% too narrow, by our tests.", "With spin–orbit coupling a gap in r²SCAN+rVV10 is usually too narrow, so it needn't be nearer the real one than the gap without."], "caution": "Some of these results are doubtful; see the notes after them.", "structure": {"cell": {"a": 4.491, "b": 14.499, "c": 10.371}, "sites": [["La", "4c", 0, 0.2427, 0.25], ["At", "4c", 0, 0.5772, 0.25], ["At", "8f", 0, 0.1428, 0.5644]], "relaxed_in": "r²SCAN+rVV10", "starting_structure": "a guess, made by putting other elements into another crystal's structure, with its cell estimated from like compounds, by learned potentials and a fit to DFT's volumes"}, "values": {"refractive_index_at_long_wavelengths": 2.46, "electronic_permittivity": 6.06, "refractive_index_at_589_nm": 2.66, "refractive_index_at_589_nm_by_polarisation": {"along a": 2.71, "along b": 2.54, "along c": 2.74}, "birefringence_at_long_wavelengths": 0.129, "birefringence_at_589_nm": 0.196, "abbe_number": null, "onset_of_direct_absorption_at_1_per_μm_eV": 2.75, "onset_above_band_gap_eV": 0.59, "onset_of_direct_absorption_at_10_per_μm_eV": 3.18, "direct_absorption_at_589_nm_per_μm": 0, "efficiency_of_an_ideal_solar_cell_0.5_μm_thick_by_direct_absorption_percent": 7.1}, "ground_state": {"method": "r²SCAN+rVV10", "program": "dft", "energy_above_hull_meV_per_atom": 0, "magnetic_order": "none"}, "notes_on_the_results": {"notes": ["Every transition is moved up by 0.39 eV, which makes the least direct gap 2.37 eV, as in HSE06. The band gap in HSE06 is 2.16 eV, and without phonons nothing is absorbed between the two.", "The transition across r²SCAN+rVV10's least direct gap, at a point near k = (0, 0.49, 0), is forbidden or nearly so: its Kane energy 2|p|²/m is under 0.01 eV. The first transition at that point whose mean Kane energy is 1 eV or more lies 0.80 eV higher.", "Direct absorption that is under 1 per μm, but can still matter in a thick piece, begins at the least direct gap of 2.37 eV.", "Some polarisation reaches 1 per μm at 2.61 eV, and at 2.83 eV all of them do, a spread of 0.21 eV. By axis, it is first reached at 2.78 eV along a, 2.83 eV along b and 2.61 eV along c.", "Up to 9 eV, the mean ε₂, smoothed by 0.1 eV, has a peak of 9.6 at 4.7 eV.", "The mean index rises by 0.2146 from 656 to 486 nm, for an Abbe number of 7.8, which doesn't count, since the crystal absorbs at or near those wavelengths.", "Sunlight (AM1.5G) offers 11.3 mA/cm² above the band gap of 2.16 eV, of which a film 500 nm thick on a mirror, with no reflection at its front, absorbs 4.2 by direct transitions. With only the radiative loss of a perfect absorber with that gap, a film's efficiency would be 7.1%.", "Spin–orbit coupling, which is left out, narrows the least direct gap by 0.72 eV, and may move the onsets by as much. The absorption at 589 nm could then be much stronger. A solar cell's efficiency could be far from this one."]}, "run_times": {"this_property": ["HSE06 single point with band energies (8 atoms, 45 k-points, bands at 6 k-points): 48 s on 16 vCPUs (Intel Xeon).", "r²SCAN+rVV10 single point with independent-particle optics, 2 runs (8 atoms, 81 k-points): 1.9 min (1 k-point for the optics, 43 empty bands) and 17 min (81 empty bands, k·p interpolation between the k-points) on 4 vCPUs (Intel Xeon).", "Together these used 87 vCPU-minutes."]}}